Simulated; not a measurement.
{"formula": "BaZn3(BO3)2F2", "space_group": "P-3", "property": "vacancy", "of": {"defect": "O vacancy", "charge": 0}, "method": {"name": "r²SCAN supercell, relaxed in a fixed cell", "program": "dft", "known_error": "In 25 pure metals the vacancy's energy was 0.3 eV from the measured one on average and up to 1.1 eV off, and O's in twelve oxides 0.8 eV and up to 1.9; no alloy or metallic compound was checked, and of magnetic compounds only two oxides, whose O vacancies were 0.3 and 0.9 eV too high."}, "notes": ["It is in a supercell of 126 atoms that repeats every 11.4 Å.", "In the compound the chemical potential of O is at most its element's, and wherever it is lower, the vacancy costs less by as much.", "Only the neutral defect was calculated, though in a crystal with a gap a charged one may cost less.", "The remaining notes are on the crystal's structure and ground state.", "The gap in r²SCAN is typically 20 to 30% too narrow, by our tests."], "values": {"formation_energy_with_its_atom_put_in_its_element_eV": 5.58, "the_same_with_no_atom_moved_eV": 6.3, "element_as": "O₂ molecules", "change_of_net_moment_muB": 0.0}, "structure": {"cell": {"a": 4.89, "c": 7.695}, "sites": [["Ba", "1a", 0, 0, 0], ["Zn", "1b", 0, 0, 0.5], ["Zn", "2d", "1/3", "2/3", 0.289], ["B", "2d", "1/3", "2/3", 0.6718], ["O", "6g", 0.0721, 0.3683, 0.67], ["F", "2d", "1/3", "2/3", 0.0318]], "relaxed_in": "r²SCAN", "starting_structure": "a calculated one from the Open Quantum Materials Database"}, "ground_state": {"method": "r²SCAN", "program": "dft", "energy_above_hull_meV_per_atom": 12, "magnetic_order": "none"}, "notes_on_the_results": {"notes": ["Relaxing moves the nearest atom, B, by 0.11 Å inwards. The distances that shorten by 0.4 Å or more, to under 3.6 Å, are 1 B–Zn from 2.84 to 2.21 Å and 1 O–Zn from 4.14 to 3.43 Å.", "The crystal's gap in r²SCAN is 4.35 eV, and the vacancy leaves 2.0 electrons in it, about 1.1 eV above the valence band.", "A learned potential (PET-OMat) gave DFT its first guess, and found no other low minimum by pushing the atoms around this vacancy. From the undistorted crystal, DFT reached the same energy."]}, "run_times": {"this_property": ["The learned potential PET-OMat, relaxations of a supercell with a vacancy (125 atoms, 1 defect position): 2.6 min on 16 vCPUs (AMD EPYC).", "r²SCAN relaxation in a fixed cell, 3 runs (4 k-points): from 34 s (125 atoms, 6 steps) to 54 s (125 atoms, 8 steps) on 16 vCPUs, summing to 2.2 min.", "r²SCAN single point, 6 runs (125 atoms): from 20 s (4 k-points) to 1.8 min (3×3×3 k-mesh) on 16 vCPUs, summing to 5.0 min.", "r²SCAN single point, 2 runs (14 atoms): 5 s (36 k-points) and 11 s (243 k-points) on 4 vCPUs (AMD EPYC).", "Together these used 2.6 vCPU-hours.", "Its runs, timed or not, include those on the perfect crystal, but not any shared ones behind its element's energy."]}}